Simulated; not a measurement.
{"formula": "Rb2AgBrF8", "space_group": "Immm", "property": "phonon spectrum", "method": {"name": "harmonic phonons by finite displacements in r²SCAN", "program": "The DFT code for the forces and phonopy 4.13 for the interpolation, with our own scripts for the force constants and sums", "known_error": "In our tests of r²SCAN on insulators without moments, the highest optical frequency at Γ, without any longitudinal shift, was typically 1.3% from the measured one (91 crystals) and the entropy at 298 K 1.2% (62), with nine in ten within about 6 and 4%, but one soft polar mode was 30% too low."}, "notes": ["The force constants are from frozen waves at 5 distinct wavevectors, on a superlattice that is at least 10 Å across.", "The LO–TO splitting is from Born charges and ε∞ found by perturbation theory with r²SCAN.", "The optical frequencies at Γ are without the shift of the longitudinal modes.", "The sums over the modes are given whether or not the crystal survives to each temperature, and leave out anharmonicity and thermal expansion.", "An instability between the calculated wavevectors could be missed, as could a weak one to a uniform strain.", "The Debye temperature is that of a Debye spectrum with the same mean frequency, and can lie far from the usual one, which rests on the sound waves.", "The dispersion's lines are in the reciprocal axes of the conventional cell, and run from Γ up to the wave that doubles the primitive cell. A point with * is interpolated, which is least sure for the lowest branches, and can make a real mode imaginary. At ζ = 0 the longitudinal modes have their shift for that direction.", "Wavevectors q are in the reciprocal axes of the conventional cell.", "The remaining notes are on the crystal's structure and ground state.", "r²SCAN puts Cu's and Ag's filled d levels too high, so such a compound's gap is typically 1 to 2 eV too narrow, and can close."], "structure": {"cell": {"a": 5.088, "b": 6.447, "c": 12.172}, "sites": [["Rb", "4i", 0, 0, 0.2186], ["Ag", "2b", 0, 0.5, 0.5], ["Br", "2d", 0.5, 0, 0.5], ["F", "4g", 0, 0.2024, 0], ["F", "4j", 0.5, 0, 0.3423], ["F", "8l", 0, 0.2961, 0.3846]], "relaxed_in": "r²SCAN", "starting_structure": "a calculated one, made by putting other elements into a structure from the Materials Project or the Crystallography Open Database and relaxing it with the learned potential PET-OMat"}, "values": {"has_imaginary_modes": false, "highest_frequency_cm-1": 623, "optical_frequencies_at_gamma_cm-1": [48, 53, 57, 67, 71, 76, 80, 89, 96, 100, 102, 112, 115, 138, 169, 183, 186, 208, 208, 228, 234, 240, 240, 262, 324, 413, 429, 455, 480, 511, 530, 583, 585], "highest_longitudinal_frequency_at_gamma_cm-1": 623, "frequencies_at_zone_boundary_cm-1": {"q = (0, 1/2, 1/2)": [31, 34, 40, 60, 66, 66, 70, 74, 78, 84, 85, 99, 102, 106, 118, 124, 129, 151, 188, 192, 203, 227, 232, 233, 240, 245, 262, 321, 415, 455, 484, 502, 514, 549, 584, 601], "q = (1/2, 0, 1/2)": [38, 43, 54, 62, 70, 73, 74, 76, 80, 85, 88, 95, 99, 104, 105, 120, 132, 149, 170, 177, 212, 221, 233, 236, 247, 248, 260, 331, 413, 429, 463, 479, 510, 528, 583, 592], "q = (0, 0, 1)": [39, 41, 45, 48, 50, 52, 66, 70, 77, 86, 89, 89, 92, 105, 114, 116, 138, 169, 182, 187, 206, 207, 229, 240, 240, 241, 261, 324, 413, 434, 473, 479, 511, 532, 585, 621], "q = (1/2, 1/2, 0)": [51, 53, 59, 63, 65, 71, 73, 73, 75, 90, 91, 99, 104, 105, 122, 123, 134, 164, 168, 191, 213, 218, 226, 232, 240, 249, 259, 323, 413, 456, 484, 484, 502, 527, 585, 590]}, "dispersion_cm-1": {"(ζ, 0, 0)": {"ζ = 0": [0, 0, 0, 48, 53, 57, 67, 76, 80, 89, 92, 96, 102, 107, 112, 115, 138, 169, 183, 186, 208, 218, 228, 234, 240, 262, 262, 335, 413, 429, 455, 480, 511, 530, 583, 585], "ζ = 1/2*": [35, 51, 53, 60, 65, 71, 71, 77, 82, 89, 93, 95, 100, 100, 105, 118, 134, 149, 170, 177, 214, 219, 233, 235, 247, 249, 260, 332, 412, 429, 460, 479, 510, 528, 583, 592], "ζ = 1": [39, 41, 45, 48, 50, 52, 66, 70, 77, 86, 89, 89, 92, 105, 114, 116, 138, 169, 182, 187, 206, 207, 229, 240, 240, 241, 261, 324, 413, 434, 473, 479, 511, 532, 585, 621]}, "(0, ζ, 0)": {"ζ = 0": [0, 0, 0, 48, 57, 64, 67, 71, 80, 89, 90, 96, 100, 102, 112, 115, 138, 171, 183, 186, 208, 208, 230, 234, 240, 240, 262, 324, 429, 455, 480, 495, 511, 530, 585, 613], "ζ = 1/2*": [27, 38, 46, 55, 58, 62, 74, 74, 79, 84, 90, 100, 102, 107, 118, 124, 129, 151, 188, 192, 204, 227, 232, 234, 240, 244, 261, 321, 413, 457, 495, 498, 504, 546, 589, 601], "ζ = 1": [39, 41, 45, 48, 50, 52, 66, 70, 77, 86, 89, 89, 92, 105, 114, 116, 138, 169, 182, 187, 206, 207, 229, 240, 240, 241, 261, 324, 413, 434, 473, 479, 511, 532, 585, 621]}, "(0, 0, ζ)": {"ζ = 0": [0, 0, 0, 48, 53, 57, 67, 71, 76, 80, 89, 97, 100, 102, 115, 138, 140, 169, 183, 186, 208, 208, 228, 234, 240, 240, 265, 324, 413, 429, 480, 498, 511, 530, 583, 623], "ζ = 1/2*": [18, 23, 47, 51, 53, 61, 66, 68, 68, 82, 82, 93, 99, 103, 116, 130, 138, 170, 183, 187, 206, 208, 228, 238, 240, 241, 263, 324, 413, 432, 479, 486, 511, 531, 584, 622], "ζ = 1": [39, 41, 45, 48, 50, 52, 66, 70, 77, 86, 89, 89, 92, 105, 114, 116, 138, 169, 182, 187, 206, 207, 229, 240, 240, 241, 261, 324, 413, 434, 473, 479, 511, 532, 585, 621]}}, "density_of_states": {"bin_width_cm-1": 40, "percent_of_modes": [3, 22, 18, 6, 7, 12, 7, 0, 3, 0, 3, 5, 6, 3, 5, 1]}, "mean_frequency_cm-1": 220, "mean_frequency_by_element_cm-1": {"Rb": 77, "Ag": 199, "Br": 216, "F": 259}, "debye_temperature_of_the_mean_frequency_K": 422, "widest_gap_cm-1": 64, "branch_groups": [{"branches": 17, "range_cm-1": [0, 140], "kinetic_energy_percent": {"F": 45, "Rb": 35, "Ag": 11}}, {"branches": 3, "range_cm-1": [149, 192], "kinetic_energy_percent": {"F": 92}}, {"branches": 7, "range_cm-1": [203, 265], "kinetic_energy_percent": {"F": 91}}, {"branches": 1, "range_cm-1": [321, 335], "kinetic_energy_percent": {"F": 65, "Br": 35}}, {"branches": 5, "range_cm-1": [399, 514], "kinetic_energy_percent": {"F": 85, "Br": 15}}, {"branches": 1, "range_cm-1": [527, 549], "kinetic_energy_percent": {"F": 97}}, {"branches": 2, "range_cm-1": [582, 623], "kinetic_energy_percent": {"F": 73, "Ag": 27}}], "zero_point_energy_meV_per_atom": 40.9, "vibrational_free_energy_meV_per_atom": {"50 K": 40, "100 K": 35, "200 K": 15, "298 K": -14, "600 K": -145, "1000 K": -377}, "vibrational_entropy_J_per_K_mol_atoms": {"50 K": 5.1, "100 K": 12.9, "200 K": 24.6, "298 K": 32.9, "600 K": 49.2, "1000 K": 61.6}, "isochoric_heat_capacity_J_per_K_mol_atoms": {"50 K": 8.2, "100 K": 14.1, "200 K": 19.6, "298 K": 22.0, "600 K": 24.1, "1000 K": 24.6}, "isochoric_specific_heat_at_298_K_J_per_g_K": 0.516, "mean_on_site_force_constant_N_per_m": {"Rb": 33, "Ag": 497, "Br": 355, "F": 107}, "rms_displacement_along_one_axis_at_298_K_Å": {"Rb": 0.152, "Ag": 0.126, "Br": 0.124, "F": 0.175}, "rms_displacement_along_one_axis_at_0_K_Å": {"Rb": 0.054, "Ag": 0.043, "Br": 0.045, "F": 0.076}, "rms_displacement_by_axis_at_298_K_Å": {"Rb": {"a": 0.158, "b": 0.166, "c": 0.131}, "Ag": {"a": 0.124, "b": 0.146, "c": 0.106}, "Br": {"a": 0.13, "b": 0.13, "c": 0.112}, "F": {"a": 0.188, "b": 0.182, "c": 0.152}}}, "ground_state": {"method": "r²SCAN", "program": "dft", "energy_above_hull_meV_per_atom": 2, "magnetic_order": "none"}, "notes_on_the_results": {"notes": ["The zone's boundary is listed only where a wave doubles the cell. The softest mode there has 57% of its kinetic energy on F, 27% on Br and 16% on Rb, and moves the atoms mostly along a. F moves furthest."]}, "run_times": {"this_property": ["r²SCAN single point, 15 runs (12 atoms, 128 k-points): 33 to 65 s each on 4 vCPUs (Intel Xeon), summing to 14 min.", "r²SCAN single point, 42 runs (24 atoms, 64 k-points): 9 to 41 s each on 16 vCPUs, summing to 15 min.", "r²SCAN DFPT permittivity and Born charges with their ground state (12 atoms, 120 k-points, further k-points of its own for the field's response): 51 s on 16 vCPUs (Intel Xeon).", "phonopy, phonon spectrum and thermal properties from given force constants (12 atoms): 5 s on 4 vCPUs (AMD EPYC).", "phonopy, phonon density of states from given force constants (12 atoms): 3 s on 4 vCPUs (AMD EPYC).", "phonopy, phonon dispersion from given force constants (12 atoms): 2 s on 4 vCPUs (AMD EPYC).", "Together these used 5.1 vCPU-hours."]}}